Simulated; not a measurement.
{"formula": "RhP2", "space_group": "P2_1/c", "property": "point defect", "of": {"defect": "O on P's site", "site": ["P", "4e", 0.3398, 0.6198, 0.1335]}, "method": {"name": "r²SCAN supercell at one k-point, searched from several starting structures in PBEsol, corrected for its size, and set against HSE06's band edges", "program": "VASP 6.6.1, with our DFT code for the band edges and the permittivity, our DFT code for the search for higher spins, and pydefect 0.10.1 for the correction", "known_error": "Twenty donors' levels were 0.15 eV from measured ones on average, but the seven deeper than 0.1 eV were 0.4 off and the worst 1.4; formation energies were 0.5 eV off for Schottky and Frenkel pairs, nearly all in halides, and a like calculation of neutral oxygen vacancies was 0.8 eV off."}, "notes": ["O₂ is taken as no richer than at 1000 K and 1 bar, and all else is at 0 K."], "caution": "Some of these results are doubtful; see the notes after them.", "values": {"host_band_gap_eV": 0.82, "stable_charges": [1, 0], "further_charges_may_be_stable": true, "transition_levels": [{"charges": "+1/0", "above_valence_band_eV": 0.53, "below_conduction_band_eV": 0.29}], "formation_energy_with_fermi_level_at_valence_band_top_eV": {"+1": 1.26, "0": 1.79, "-3": 4.53}, "formation_energy_with_fermi_level_in_mid_gap_eV": 1.68, "growth_for_these_energies": {"favours_the_defect": "most", "chemical_potentials_from_elements_at_0_K_eV": {"O": -2.71, "P": -0.64}, "in_equilibrium_with": ["solid Rh₂P from the Materials Project", "solid P₂O₅ from the Materials Project"]}, "unpaired_electrons": {"+1": 0, "0": 1}, "capture_of_a_carrier": {"charge_before": 0, "captures": "hole", "zero_phonon_line_eV": 0.53, "relaxation_energy_eV": null, "mean_phonon_energy_meV": null, "huang_rhys_factor": null, "classical_barrier_to_nonradiative_capture_eV": null, "emission_peak_if_radiative_eV": null, "emission_width_at_300_K_eV": null}}, "structure": {"cell": {"a": 5.766, "b": 5.81, "c": 5.858, "beta": 112.47}, "sites": [["Rh", "4e", 0.2278, 0.0016, 0.2105], ["P", "4e", 0.1656, 0.1226, 0.813], ["P", "4e", 0.3398, 0.6198, 0.1335]], "relaxed_in": "r²SCAN", "starting_structure": "a calculated one from the Materials Project"}, "ground_state": {"method": "r²SCAN", "program": "our DFT code", "energy_above_hull_meV_per_atom": 0, "magnetic_order": "none"}, "notes_on_the_results": {"notes": ["Charges from +1 to −3 were calculated, in a supercell of 72 atoms whose images lie 10.9 Å apart. There, at one mean-value k-point, away from Γ, VASP relaxed 18 defect structures with PBEsol, and then, with r²SCAN, the best at each charge that the defect held. A relaxation stops, often at its first step in the second functional, once it is predicted to gain under 4 meV more in the first or 8 meV in the second, and that gain is counted. One that runs out of steps may have up to 50 meV left. The size correction (after Kumagai and Oba) uses a static permittivity of 24 to 27 by axis. Of two sites it is on the one that is lowest at a charge of +1, by 0.32 eV in PBEsol. Its other charges were started only there, and on another site its levels may differ.", "Aligned by the mean electrostatic potential, HSE06's valence-band top lies 0.26 eV below r²SCAN's, and its conduction-band bottom 0.09 eV above r²SCAN's, whose gap is 0.47 eV with the supercell's settings. Unless it is said below, a deep level stays put while those edges move, so its depth changes by that edge's shift.", "No negative state was found to be stable in the gap (though the crossing (0/−3) lies only 0.09 eV inside the conduction band).", "At a charge of +1, it has 1 P at 1.63 Å and 3 Rh at 2.53 to 2.58 Å, where P had 1 P at 2.22 Å and 3 Rh at 2.41 Å, and lies 0.4 Å off the site. At a charge of 0, with one unpaired electron and 34% of the atoms' spin on one Rh, it has 1 P at 1.60 Å and 2 Rh at 2.46 to 2.61 Å, where P had 1 P at 2.22 Å and 3 Rh at 2.41 Å (of which 1 Rh is now 2.72 Å away), and lies 0.5 Å off the site.", "Where a closed shell's last filled and first empty orbitals lay close in energy and were at least partly localised, our DFT code relaxed it in r²SCAN both without spin and as a triplet. For the charge of −1, where they lay 0.19 eV apart, the triplet was then relaxed in VASP too, and there it lies 0.13 eV lower than the closed shell once the spread carriers have moved with the band edges (0.04 eV lower before), and so takes its place. So the spin at −1 is unsure in r²SCAN. For the charge of −3, where they lay 0.26 eV apart, the triplet puts an electron into the conduction band, and so isn't counted as a state of the defect; its total energy is 0.15 eV higher than the closed shell's. No state with opposed spins and no net moment was sought.", "At a charge of 0 the defect can capture a hole from the valence-band top, which frees 0.53 eV. The energy that the atoms then give to phonons is uncertain, since before they move the captured carrier may lie partly in a band, so it isn't given, and nor is what follows from it. Any error in HSE06's gap passes into these energies.", "At a charge of −1 the extra electrons spread widely from each of the search's usual starting structures that settled in PBEsol, whose conduction band lies too low. So four distorted starting structures were relaxed again at a k-point where that band lies 0.10 eV higher. None gave a settled structure with those electrons localised in the gap. The triplet at that charge comes from a separate test. A DX centre isn't ruled out.", "These further numbers aren't settled. States at a charge of −1 and −2 aren't counted, since a carrier is too loosely held for this method to be trusted on its energy. If they are counted, then by r²SCAN's own states, at +1, 0, −1, −2 and −3, (0/−1) lies 0.01 eV below the conduction-band bottom, and (−1/−2) lies 0.00 eV below the conduction-band bottom. A carrier in a wide orbital is counted from its band edge there, and moves with it from r²SCAN to HSE06. The energy of so spread an electron depends on the cell. At its one k-point, the perfect crystal's lowest empty level lies 0.18 eV above the conduction-band bottom.", "At a charge of −3, where it isn't stable, the last carriers may be the band's own, which only so small a cell holds near the defect. Only the nearest neighbours are listed, so longer bonds may be left out.", "The remaining notes are on the crystal's structure and ground state.", "In r²SCAN, a gap as narrow as this crystal's is often half the real one, or less."]}, "run_times": {"this_property": ["Our DFT code, r²SCAN single point (12 atoms, 48 k-points): 8 s on 4 vCPUs (AMD EPYC).", "Our DFT code, HSE06 single point with band energies (12 atoms, 90 k-points, bands at 7 k-points): 2.0 min on 16 vCPUs (AMD EPYC).", "Our DFT code, r²SCAN single point with band energies (12 atoms, 5×5×5 k-mesh, bands at 4 k-points): 10 s on 4 vCPUs (AMD EPYC).", "Our DFT code, r²SCAN DFPT Γ-point phonons, permittivity and Born charges with their ground state (12 atoms, 128 k-points, 520-point k-mesh for the density and further k-points of its own for the field's response): 2.2 min on 16 vCPUs (AMD EPYC).", "pydefect, finite-size charge corrections, 25 runs: 2 to 4 s each on 4 vCPUs (AMD EPYC), summing to 70 s.", "Our DFT code, r²SCAN relaxation of a supercell's atoms, to compare its spins, 4 runs (72 atoms, 1 k-point): from 58 s (2 steps) to 12 min (spin-polarised, 4 steps) on 4 vCPUs (Intel Xeon), summing to 18 min.", "Its runs, timed or not, include those on the perfect crystal, and any on an element, but not those behind its hull of competing phases."]}}